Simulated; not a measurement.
{"formula": "Ta2Pd4Pt", "space_group": "C2/m", "property": "orbital make-up of the electronic states", "method": {"name": "r²SCAN, with Löwdin's projections of the states", "program": "our DFT code", "known_error": "In our tests on 61 crystals, our DFT code and VASP agreed within 0.05 eV on a centre and 1 point on a share nine times in ten, but another choice of orbitals often changes a share by 10 to 60% of itself, and typically moves a centre by 0.1 eV, or by 0.3 for an early metal's d and 0.7 for a metal's p."}, "notes": ["Our DFT code projects the states on free atoms' orbitals, made orthogonal by Löwdin's method, and our own script averages over energy, so counts and shares are approximate.", "A shell's centre is the mean energy of the middle 80% of its filled states, over all its element's atoms, and its marks are the means around their 10% and 90% points. Its count includes its share of the bonds, so a formally empty shell has one too.", "Energies are from the Fermi level, and states are counted down to −12 eV, or −17 for Ta 5d. A shell may have gaps between its marks, so its centre is a mean and needn't be a level. Weight in a distant band can pull a mark far out, and the centre too.", "Densities of states are of both spins, and are converged to about 5%, except beside narrow peaks and in dips. Those at the Fermi level are averaged over about 0.1 eV, so beside a steep edge they take in its tail.", "The rest of the states lies in shells that aren't named, such as most elements' outer s, or in no orbital, as between the atoms. Most metals' empty p shells aren't projected on, so their neighbours' counts and shares take in part of that weight.", "These states are calculated without spin–orbit coupling, which would split Pt 5d and Ta 5d."], "structure": {"cell": {"a": 9.013, "b": 3.786, "c": 6.39, "beta": 96.21}, "sites": [["Ta", "4i", 0.4225, 0, 0.2727], ["Pd", "4i", 0.1372, 0, 0.4305], ["Pd", "4i", 0.2856, 0, 0.8566], ["Pt", "2a", 0, 0, 0]], "relaxed_in": "r²SCAN", "starting_structure": "a calculated one from the Alexandria database"}, "values": {"filled_shells": {"Ta 5d": {"electrons_per_atom": 3.8, "centre_eV": -3.28, "lower_mark_eV": -5.9, "upper_mark_eV": -0.7}, "Pd 4d": {"electrons_per_atom": 9.2, "centre_eV": -3.71, "lower_mark_eV": -5.7, "upper_mark_eV": -1.7}, "Pt 5d": {"electrons_per_atom": 8.9, "centre_eV": -4.08, "lower_mark_eV": -6.0, "upper_mark_eV": -1.5}}, "states_at_the_fermi_level_per_eV_per_atom": 0.49, "mean_states_per_eV_per_atom_in_ranges_from_the_fermi_level": {"−1.5 to 0 eV": 0.61, "−0.3 to 0 eV": 0.45, "0 to 0.3 eV": 0.53, "0 to 1.5 eV": 0.59}, "shares_at_the_fermi_level_percent": {"Ta 5d": 46, "Pd 4d": 23, "Pt 5d": 8, "the rest": 23}, "states_at_the_fermi_level_per_eV_per_atom_of_its_element": {"Ta 5d": 0.79, "Pd 4d": 0.19, "Pt 5d": 0.28}}, "ground_state": {"method": "r²SCAN", "program": "our DFT code", "energy_above_hull_meV_per_atom": 45, "magnetic_order": "none"}, "notes_on_the_results": {"notes": ["Within 1.5 eV of the Fermi level the density of states, per eV and atom and averaged over about 0.1 eV, is highest (1.15) at −1.30 eV. Within 1.5 eV of the Fermi level it is lowest (0.31) at −0.45 eV."]}, "run_times": {"this_property": ["Our DFT code, r²SCAN single point with density of states (7 atoms, 600 k-points, 3,971-point k-mesh for the density of states): 40 s on 16 vCPUs (AMD EPYC)."]}}